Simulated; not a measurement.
{"formula": "CuGaBr4", "space_group": "P-42c", "property": "spin–orbit splittings at the band edges", "method": {"name": "r²SCAN with spin–orbit coupling", "program": "dft", "known_error": "In our tests on 11 semiconductors with no atom heavier than tellurium, r²SCAN's split-off energies were typically 5% under the measured ones (in Carrier and Wei, arXiv:cond-mat/0403409), while its gaps are usually too narrow, and its spin splittings have had only one test against measurement (Sakano et al., arXiv:1205.3005)."}, "notes": ["The bands, and so the gap, were made self-consistent with spin–orbit coupling, with no atom moved.", "The remaining notes are on the crystal's structure and ground state.", "r²SCAN+rVV10 puts Cu's and Ag's filled d levels too high, so such a compound's gap is typically 1 to 2 eV too narrow, and can close."], "structure": {"cell": {"a": 5.607, "c": 10.654}, "sites": [["Cu", "2e", 0, 0, 0], ["Ga", "2b", 0.5, 0, 0.25], ["Br", "8n", 0.2506, 0.2617, 0.6251]], "relaxed_in": "r²SCAN+rVV10", "starting_structure": "a calculated one from the Materials Project"}, "values": {"r²SCAN_gap_without_the_coupling_eV": 2.03, "r²SCAN_gap_with_the_coupling_eV": 2.02, "valence_top_at": "M", "conduction_bottom_at": "Γ", "valence_spin_splitting_meV": 0, "valence_spin_splitting_coefficient_α_eV_Å": "under 0.05", "conduction_spin_splitting_meV": 0, "conduction_spin_splitting_coefficient_α_eV_Å": "under 0.05"}, "ground_state": {"method": "r²SCAN+rVV10", "program": "dft", "energy_above_hull_meV_per_atom": 0, "magnetic_order": "none"}, "notes_on_the_results": {"notes": ["Without the coupling, neither edge is a threefold level that lies clear of the other bands, so no split-off energy is given.", "Spins at the valence edge: the band's two branches lie within 1 meV of each other. Near M they have no splitting that is linear in k, or one with a coefficient under 0.05 eV Å.", "Spins at the conduction edge: the band's two branches lie within 1 meV of each other. Near Γ they have no splitting that is linear in k, or one with a coefficient under 0.05 eV Å. The fit gives about 0.021, which is too small to be resolved here."]}, "run_times": {"this_property": ["r²SCAN single point, 2 runs (12 atoms): 14 s (36 k-points) and 26 s (128 k-points) on 4 vCPUs (Intel Xeon).", "r²SCAN single point with band energies, 2 runs (12 atoms, 36 k-points): 15 s (bands at 6 k-points) and 43 s (bands at 43 k-points) on 4 vCPUs (Intel Xeon).", "r²SCAN+SOC single point with band energies (12 atoms, 36 k-points, with a search for the band edges over many further k-points): 94 s on 16 vCPUs (Intel Xeon).", "Together these used 32 vCPU-minutes."]}}